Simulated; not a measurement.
{"compound": "Al(iPr-guan)2H", "formula": "C18H41AlN6", "g_per_mol": 368.5, "ligands_with_charges_guessed_from_their_bond_lengths": {"iPr-guan": "CC(C)N=C(N(C)C)[N-]C(C)C, bound by 2 N", "H": "[H-], bound by 1 H"}, "crystal": "The start is a measured structure (at 206 K, Brazeau et al., 2006, doi:10.1021/ic051856d; COD 4331914). As it's used here, it's in P2_1/c and is made of molecules, with 4 C18H41AlN6 in a primitive cell.", "method": "Plane-wave PAW DFT in VASP 6.6.1, at 520 eV, without spin–orbit coupling. rev-vdW-DF2 relaxed the crystal, with its cell and in its starting symmetry unless a mode at Γ proved clearly unstable, and the free molecule. r²SCAN-D4, r²SCAN+rVV10 and, in all but the dearest crystals, PBE0-D4 are single points on those structures. The compound is taken to stay this crystal and to evaporate whole: melting, other crystal forms, the loss of a ligand and decomposition weren't calculated, so a value doesn't show that it can be sublimed. Each molecule is in a cube that keeps it over 9 Å from its images, with a dipole correction. The crystal's k-mesh is 2×2×1 for its energies, in a primitive cell of 8.9×13.4×18.7 Å, and repeats over at least 10.5 Å for its relaxation. PBE0's exact exchange is cut off at 7 Å in both phases. No larger or smaller molecule was tried in the vapour. Its vibrations weren't calculated, so it has no vapour pressure, and the crystal's stability is untested.", "known_errors": ["In a check against measurements, rev-vdW-DF2 met our marks for enthalpies and temperatures, but missed our mark for changes between like compounds. They're mostly halides, carbonyls, cyclopentadienyls and β-diketonates, with no amide or alkoxide. Some vibrations, single points and gases' shapes were redone after its first scores.", "On 69 measured crystals the enthalpy's mean error was 13% in rev-vdW-DF2, 13% in r²SCAN-D4, 19% in r²SCAN+rVV10 and 11% in PBE0-D4, with biases of +8%, +3%, +17% and +3%. Part of that is the measurements', as two of one compound differ by 13% on average, in the 39 that have several. In rev-vdW-DF2 the change between 92 like pairs was off by 14 kJ/mol (81% of its mean size), with the right sign in 40 of the 53 changes of 10 kJ/mol or more.", "On 29, the kelvins at which a measured pressure is reached were off by 8%, 12%, 8% and 12%, in that order of methods, and the pressures by a mean 1.0, 1.6, 1.0 and 1.7 powers of ten. For the 16 metal-organics, hypothetical packings included, log10 of the calculated pressure over the measured one averaged +1.2, +1.9, +0.1 and +2.4, and 9 M(acac)3's entropies of sublimation were 12 to 20% too high, which r²SCAN+rVV10's high enthalpies offset.", "Hypothetical packings were off by 24% in 25 enthalpies and 15% in 6 temperatures, in rev-vdW-DF2. The worst temperature, ZrBr4's, was off by -44%.", "A second DFT program, our DFT code, repeated 44 early crystals' static energies on the same structures. It differed by a mean 1.5% in r²SCAN+rVV10, but was always lower in rev-vdW-DF2: by 4 to 7% for compounds with carbon, and by up to 18% for halides.", "In small crystals, 680 eV (six tested) or finer grids (five) moved the static energies by 0.6% at most. Another 3 Å on the least vacuum and the mesh's least repeat (eleven) moved them by up to 0.3%, or 2% in SbI3. A larger cell for the vibrations moved six crystals' entropies by up to 1.6%, and their lowest optical modes by up to 7%, but in 39 whose first cell had forces of over 0.04 eV/Å it moved the entropy by up to 6%, and in 17 of those a low mode by 10 to 58%. ", "For a random 30 early molecules of over 35 atoms, a longer search of the gas's shapes, from another seed, gained at most 0.6 kJ/mol (0.3% of the static energy). "], "spin": {"net_unpaired_electrons": "0", "about": "No other spin of the crystal's own molecule was calculated."}, "sublimation": [{"change": "Al(iPr-guan)2H, crystal → Al(iPr-guan)2H, gas", "static_energy_kJ_per_mol": {"rev-vdW-DF2": 135.4, "r²SCAN-D4": 120.9, "r²SCAN+rVV10": 141.7, "PBE0-D4": 110.0, "range": "31.7 kJ/mol, 25% of their mean size"}, "enthalpy_at_298_K_kJ_per_mol_guessed_as_2RT_less": {"rev-vdW-DF2": 130.4, "r²SCAN-D4": 115.9, "r²SCAN+rVV10": 136.8, "PBE0-D4": 105.1, "range": "31.7 kJ/mol, 26% of their mean size"}}], "parts_of_the_first_static_energy_kJ_per_mol": {"parting_the_rigid_molecules_in_rev-vdW-DF2": 143.9, "their_relaxing_in_the_gas_in_rev-vdW-DF2": -8.5, "the_D4_term_of_r²SCAN-D4": 83.1, "the_D4_term_of_PBE0-D4": 129.6}, "in_rev-vdW-DF2": {"mean_bonds_Å": {"measured": {"Al–N": 1.975}, "relaxed_crystal": {"Al–N": 1.99}, "gas": {"Al–N": 1.997}}, "crystal": {"density_g_per_cm3": 1.108, "short_contacts_between_molecules_Å": {"H···H": 2.11, "C···H": 2.77, "C···C": 3.51, "Al···C": 4.17}, "space_group": "P2_1/c", "hall_symbol": "-P 2ybc", "cell_Å_and_degrees": [13.367, 8.946, 18.686, 90.0, 98.586, 90.0], "fractional_sites": "Al 0.2457 0.0367 0.2006; N 0.1491 0.6643 0.2585; N 0.3805 0.1309 0.0416; N 0.1470 0.8745 0.1772; N 0.2644 0.8728 0.2752; N 0.3719 0.0229 0.1588; N 0.2361 0.1445 0.1051; C 0.0417 0.6276 0.2490; C 0.2149 0.5614 0.3037; C 0.4840 0.1864 0.0512; C 0.3225 0.1530 0.9702; C 0.1414 0.8183 0.0467; C 0.9814 0.8640 0.0968; C 0.1829 0.9294 0.3836; C 0.3654 0.9895 0.3793; C 0.4121 0.7624 0.1276; C 0.5157 0.8960 0.2316; C 0.0922 0.3117 0.1019; C 0.2665 0.4191 0.1048; C 0.0890 0.8014 0.1138; C 0.2794 0.8801 0.3546; C 0.4535 0.9138 0.1566; C 0.1956 0.2895 0.0780; C 0.1850 0.7991 0.2380; C 0.3312 0.1021 0.1001; H 0.9965 0.7230 0.2261; H 0.0188 0.6016 0.3019; H 0.0237 0.5293 0.2136; H 0.2048 0.5683 0.3614; H 0.2942 0.5854 0.2988; H 0.1978 0.4457 0.2850; H 0.5142 0.1920 0.1091; H 0.4855 0.3006 0.0287; H 0.5341 0.1157 0.0233; H 0.3662 0.1093 0.9291; H 0.3057 0.2718 0.9574; H 0.2511 0.0908 0.9662; H 0.2188 0.7736 0.0565; H 0.1458 0.9372 0.0322; H 0.0988 0.7575 0.0007; H 0.9386 0.8515 0.1424; H 0.9392 0.8064 0.0496; H 0.9841 0.9840 0.0836; H 0.1203 0.8501 0.3679; H 0.1591 0.0404 0.3615; H 0.1962 0.9365 0.4432; H 0.4360 0.9546 0.3606; H 0.3793 0.9968 0.4389; H 0.3454 0.1014 0.3570; H 0.3737 0.7724 0.0713; H 0.3574 0.7192 0.1613; H 0.4738 0.6804 0.1286; H 0.5419 0.0054 0.2543; H 0.5821 0.8238 0.2293; H 0.4690 0.8436 0.2685; H 0.0415 0.2176 0.0839; H 0.0563 0.4157 0.0789; H 0.1003 0.3178 0.1614; H 0.3404 0.4090 0.0858; H 0.2799 0.4211 0.1645; H 0.2329 0.5269 0.0854; H 0.0844 0.6805 0.1253; H 0.3021 0.7696 0.3787; H 0.5047 0.9550 0.1198; H 0.1838 0.2917 0.0180; H 0.2228 0.1765 0.2519"}, "gas": {"Al(iPr-guan)2H": {"search": "The learned potential OrbMol-v2 relaxed 40 shaken starts, with any groups turned, and no other isomer tried. DFT relaxed the shape that it has in the crystal's start, and the potential's lowest. They ended within 0.3 kJ/mol.", "ligand_atoms_at_bonding_distance": "Al has 1 H and 4 N", "dipole_D": 2.99, "structure_Å": "Al 0.444 -0.564 0.062; N 1.790 2.450 1.936; N -2.588 -1.437 -2.048; N 1.149 1.254 -0.053; N 0.745 0.269 1.900; N -1.491 -0.819 0.005; N -0.236 -0.915 -1.829; C 3.003 3.096 1.467; C 1.348 2.836 3.261; C -2.713 -1.103 -3.452; C -3.552 -2.399 -1.544; C -0.255 2.548 -1.617; C 2.218 2.316 -2.007; C 2.869 -0.481 2.960; C 0.667 -1.580 3.490; C -2.569 1.038 1.221; C -2.981 -1.348 1.900; C 1.736 -1.471 -3.153; C 0.091 -3.277 -2.545; C 1.117 2.414 -0.947; C 1.357 -0.266 3.126; C -2.698 -0.407 0.725; C 0.264 -1.792 -2.899; C 1.245 1.356 1.289; C -1.470 -1.070 -1.321; H 3.361 2.604 0.557; H 3.794 3.011 2.237; H 2.846 4.170 1.259; H 2.048 2.511 4.056; H 0.357 2.409 3.458; H 1.271 3.936 3.308; H -2.042 -0.270 -3.694; H -3.751 -0.787 -3.656; H -2.482 -1.959 -4.117; H -3.578 -3.286 -2.207; H -4.573 -1.978 -1.501; H -3.260 -2.732 -0.542; H -0.262 3.398 -2.318; H -1.040 2.716 -0.866; H -0.493 1.626 -2.171; H 3.213 2.195 -1.552; H 2.232 3.217 -2.641; H 2.039 1.444 -2.651; H 3.389 0.463 2.732; H 3.057 -1.186 2.134; H 3.307 -0.895 3.883; H -0.399 -1.416 3.703; H 1.130 -2.022 4.385; H 0.750 -2.300 2.661; H -2.464 1.732 0.375; H -1.682 1.135 1.866; H -3.463 1.331 1.796; H -3.054 -2.397 1.574; H -3.921 -1.073 2.404; H -2.165 -1.284 2.634; H 1.857 -0.434 -3.498; H 2.146 -2.138 -3.926; H 2.322 -1.601 -2.230; H -0.969 -3.535 -2.393; H 0.637 -3.506 -1.617; H 0.483 -3.917 -3.352; H 1.283 3.327 -0.346; H 1.202 0.429 3.974; H -3.555 -0.442 0.028; H -0.279 -1.600 -3.844; H 1.440 -1.828 0.202"}}}, "run_times": ["r²SCAN single point on a molecule, to choose its spin, in VASP (66 atoms): 59 s on 16 vCPUs (AMD EPYC).", "rev-vdW-DF2 relaxation of a crystal and its cell in VASP (264 atoms): 2,560 s on 32 vCPUs (AMD EPYC).", "single points on a crystal, up to r²SCAN+rVV10, in VASP (264 atoms): 804 s on 32 vCPUs (AMD EPYC).", "single points on a crystal, up to PBE0, in VASP (264 atoms): 4,076 s on 32 vCPUs (AMD EPYC).", "rev-vdW-DF2 single point on a molecule in its crystal's shape, in VASP (66 atoms): 148 s on 16 vCPUs (AMD EPYC).", "a search of a molecule's shapes, with the learned potential OrbMol-v2 (66 atoms): 259 s on 8 vCPUs (AMD EPYC).", "rev-vdW-DF2 relaxation of a molecule in VASP, 2 runs (66 atoms): 1,584 to 2,720 s each on 16 vCPUs (AMD EPYC).", "single points on a molecule, up to r²SCAN+rVV10, in VASP (66 atoms): 555 s on 16 vCPUs (AMD EPYC).", "single points on a molecule, up to PBE0, in VASP (66 atoms): 286 s on 16 vCPUs (Intel Xeon)."]}